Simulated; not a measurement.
{"formula": "AgPuSnCl6", "space_group": "P-31c", "property": "electric field gradients and quadrupole couplings", "method": {"name": "r²SCAN+U (U = 1 eV on Pu)", "program": "dft", "known_error": "In our tests on 74 crystals, none a known magnet or with a U, 83 quadrupole couplings lay typically 10% from the measured ones, but small ones can be far off, and in four salts with nearly degenerate d orbitals Fe's Mössbauer splittings were mostly 1.6 to 3 times too large."}, "notes": ["The gradients are for atoms at rest. Vzz is the tensor's principal value of largest size. A coupling is the size of eQVzz/h, for the isotope's tabulated quadrupole moment Q (Stone, IAEA, INDC(NDS)-0833, 2021).", "Spin–orbit coupling is left out, which can move the gradients at and beside Pu and Sn. In our tests it moved some heavy elements' by next to nothing, and Bi's in Bi₂Se₃ by over half.", "The gradients are those of the magnetic state, whose order, uneven filling of the orbitals or slight distortion can give a site a gradient or an asymmetry that the structure's symmetry forbids. Where it makes a site's atoms differ, the largest is given. An NQR line leaves out the hyperfine field of that order, which would split it.", "The remaining notes are on the crystal's structure and ground state.", "r²SCAN+U can choose the wrong magnetic order, or give one to a crystal that really has none."], "caution": "Some of these results are doubtful; see the notes after them.", "structure": {"cell": {"a": 6.873, "c": 12.689}, "sites": [["Ag", "2c", "1/3", "2/3", 0.25], ["Pu", "2d", "2/3", "1/3", 0.25], ["Sn", "2b", 0, 0, 0], ["Cl", "12i", 0.0011, 0.3422, 0.6272]], "relaxed_in": "r²SCAN+U (U = 1 eV on Pu)", "starting_structure": "a calculated one from the Alexandria database"}, "values": {"sites": {"Ag": {"Vzz_1e21_V_per_m2": 0.35, "asymmetry": 0.86}, "Pu": {"Vzz_1e21_V_per_m2": null}, "Sn": {"Vzz_1e21_V_per_m2": -0.54, "asymmetry": 0.3}, "Cl": {"Vzz_1e21_V_per_m2": 7.16, "asymmetry": 0.79, "Vzz_axis": "towards a neighbouring Sn", "isotope": "35Cl", "quadrupole_coupling_size_MHz": 14.1, "highest_NQR_line_MHz": 7.77}}}, "ground_state": {"method": "r²SCAN+U", "program": "dft", "energy_above_hull_meV_per_atom": 41, "magnetic_order": "ferromagnetic", "kind_of_order_is_decided_in_this_method": false}, "notes_on_the_results": {"notes": ["In 10²¹ V/m², Vzz comes out as +6.31 (asymmetry 0.21) at Pu. That isn't given as a value, since the f shell may be partly filled, and this calculation can't be relied on for which of its orbitals are filled.", "By Löwdin's projections, Cl's p orbital along the axis of Vzz holds 1.73 electrons, and the two across it 1.86 each on average. These counts move charge from anions to cations, so they compare only between sites with like neighbours, and to about 0.03 electron. In our tests an imbalance of under 0.2 electron followed the gradient poorly.", "Where the asymmetry is near 1, Vzz's sign and axis say little.", "The remaining notes are on the crystal's structure and ground state.", "The ground state's moments on plutonium are the spins alone, without the orbital moments that spin–orbit coupling brings. The real moments on plutonium, and their order, may be quite different, or they may vanish.", "The magnetic order is undecided, since the lowest states are too close to rank with confidence.", "The gap depends on the order: in r²SCAN+U and on the same k-points, another state, with opposed spins and no net moment, has a gap that is 0.12 eV wider.", "An order of the f orbitals strains the crystal by up to 0.5%, which is averaged out in the structure that is given.", "The electrons with a U may settle in several states, and this is the lowest that a search found in this cell."]}, "run_times": {"this_property": ["r²SCAN+U single point with electric field gradients (18 atoms, 75 k-points, spin-polarised): 62 s on 16 vCPUs (Intel Xeon).", "r²SCAN+U single point (18 atoms, 75 k-points, spin-polarised): 59 s on 16 vCPUs (Intel Xeon).", "Together these used 32 vCPU-minutes."]}}